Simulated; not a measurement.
{"formula": "TaNb3Ir4", "space_group": "Pmma", "property": "Bader charges", "method": {"name": "r²SCAN, with Bader's analysis of the density", "program": "our DFT code", "known_error": "In our tests on over 100 crystals, our DFT code's and VASP's mean charges of an element differed by 0.01 e in the median, and by about 0.3 e at most, in perchlorates, where our DFT code's match a calculation with all the electrons."}, "notes": ["A Bader charge is not an oxidation state: in a salt it's usually smaller, and in an alloy it also counts how the atoms share the space.", "Our own script averages the atoms' charges, and gives any maximum of the density on a bond between two like atoms of a non-metal or metalloid to those atoms.", "Electrons between the atoms, as in an electride, count as an atom's unless the density has a maximum there.", "The values leave out spin–orbit coupling."], "structure": {"cell": {"a": 9.151, "b": 5.709, "c": 4.86}, "sites": [["Ta", "2a", 0, 0, 0], ["Nb", "2b", 0, 0.5, 0], ["Nb", "2e", 0.25, 0, 0.3715], ["Nb", "2f", 0.25, 0.5, 0.372], ["Ir", "4h", 0, 0.2493, 0.5], ["Ir", "4k", 0.25, 0.249, 0.8641]], "relaxed_in": "r²SCAN", "starting_structure": "a calculated one from the Alexandria database"}, "values": {"mean_charges_e": {"Ta": 1.31, "Nb": 1.25, "Ir": -1.26}, "mean_basin_volumes_Å3": {"Ta": 13.0, "Nb": 12.6, "Ir": 19.0}}, "ground_state": {"method": "r²SCAN", "program": "our DFT code", "energy_above_hull_meV_per_atom": 35, "magnetic_order": "none"}, "run_times": {"this_property": ["Our DFT code, r²SCAN single point with Bader charges (16 atoms, 336 k-points): 24 s on 16 vCPUs (AMD EPYC)."]}}